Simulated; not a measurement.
{"formula": "KAgCrO4", "space_group": "P2_1/m", "property": "orbital make-up of the electronic states", "method": {"name": "r²SCAN, with Löwdin's projections of the states", "program": "our DFT code", "known_error": "In our tests on 61 crystals, our DFT code and VASP agreed within 0.05 eV on a centre and 1 point on a share nine times in ten, but another choice of orbitals often changes a share by 10 to 60% of itself, and typically moves a centre by 0.1 eV, or by 0.3 for an early metal's d and 0.7 for a metal's p."}, "notes": ["Our DFT code projects the states on free atoms' orbitals, made orthogonal by Löwdin's method, and our own script averages over energy, so counts and shares are approximate.", "A shell's centre is the mean energy of the middle 80% of its filled states, over all its element's atoms, and its marks are the means around their 10% and 90% points. Its count includes its share of the bonds, so a formally empty shell has one too.", "What a shell has below the lowest energy that is counted, as in the 2s bands of N, O and F, is left out, so its count can be short.", "Energies are from the valence-band top, and states are counted down to −12 eV, or −17 for K 3p. A shell may have gaps between its marks, so its centre is a mean and needn't be a level. Weight in a distant band can pull a mark far out, and the centre too.", "The shares of the highest filled and the lowest empty state are means over any states that are degenerate with them. Those within 0.3 eV can differ, since a flatter band nearby can outweigh that state.", "The rest of the states lies in shells that aren't named, such as most elements' outer s, or in no orbital, as between the atoms. Most metals' empty p shells aren't projected on, so their neighbours' counts and shares take in part of that weight.", "The remaining notes are on the crystal's structure and ground state.", "The gap in r²SCAN is typically 20 to 30% too narrow, by our tests."], "structure": {"cell": {"a": 5.695, "b": 6.165, "c": 7.09, "beta": 111.92}, "sites": [["K", "2e", 0.1992, 0.25, 0.4595], ["Ag", "2e", 0.4254, 0.25, 0.0501], ["Cr", "2e", 0.7814, 0.25, 0.8381], ["O", "2e", 0.0415, 0.25, 0.787], ["O", "2e", 0.8461, 0.25, 0.0844], ["O", "4f", 0.3909, 0.5335, 0.2623]], "relaxed_in": "r²SCAN", "starting_structure": "a calculated one from the Alexandria database"}, "values": {"filled_shells": {"K 3p": {"electrons_per_atom": 6.0, "centre_eV": -11.94, "lower_mark_eV": -12.0, "upper_mark_eV": -11.8}, "Ag 4d": {"electrons_per_atom": 9.8, "centre_eV": -1.61, "lower_mark_eV": -3.6, "upper_mark_eV": -0.4}, "Cr 3d": {"electrons_per_atom": 3.9, "centre_eV": -4.41, "lower_mark_eV": -4.9, "upper_mark_eV": -2.7}, "O 2p": {"electrons_per_atom": 4.8, "centre_eV": -2.89, "lower_mark_eV": -4.7, "upper_mark_eV": -0.7}}, "shares_within_0.3_eV_of_the_valence_band_top_percent": {"Ag 4d": 51, "O 2p": 46, "Cr 3d": 1, "the rest": 2}, "shares_within_0.3_eV_of_the_conduction_band_bottom_percent": {"Cr 3d": 52, "O 2p": 31, "the rest": 17}, "shares_of_the_highest_filled_state_percent": {"O 2p": 51, "Ag 4d": 45, "Cr 3d": 1, "the rest": 2}, "shares_of_the_lowest_empty_state_percent": {"Cr 3d": 53, "O 2p": 24, "the rest": 23}}, "ground_state": {"method": "r²SCAN", "program": "our DFT code", "energy_above_hull_meV_per_atom": 41, "magnetic_order": "none"}, "notes_on_the_results": {"notes": ["The highest energy at which K 3p holds most of the states is −11.80 eV, and the next band begins 6.60 eV above that."]}, "run_times": {"this_property": ["Our DFT code, r²SCAN single point with density of states (14 atoms, 80 k-points, 891-point k-mesh for the density of states): 37 s on 16 vCPUs (Intel Xeon)."]}}